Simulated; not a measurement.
{"formula": "Ta2NbMn3", "space_group": "P4/mmm", "property": "relaxed structure and formation energy", "method": {"name": "r²SCAN", "program": "dft", "known_error": "On alloys and other crystals with few anions or none in our tests, it missed measured formation enthalpies by 0.05 eV per atom and volumes by 1.5% on average. Its competing phases and elements may have used any of our builds. Put on one zero, their energies agreed within 0.13 meV per atom in nine of ten, but about one magnetic run in fifty ended in another state."}, "notes": ["A learned potential took the relaxation's first steps, and DFT finished it. No distortion of lower symmetry was looked for, except any that an order of spins or orbitals brings, so the crystal may be unstable against one.", "The values with spin–orbit coupling rest on a further run, with no atom moved. All the others leave it out.", "The hull is built from a list of measured and predicted phases of these elements, in the same method. Most of those were relaxed by a learned potential and then loosely by DFT, which in a few left the potential's cell as it was.", "In our tests the cohesive energies of 22 transition metals missed by 0.4 eV per atom on average, and a compound carries its elements' errors in proportion.", "The states at the Fermi level are averaged over about 0.1 eV.", "A label such as Mn1 counts that element's sites, in the structure's order.", "The formation energy is relative to bcc Ta, bcc Nb and antiferromagnetic δ-Mn (lower in r²SCAN than its usual form).", "Our list of phases has no other structure of this formula, so none was compared."], "values": {"formation_energy_eV_per_atom": -0.08, "energy_above_hull_meV_per_atom": 17, "cohesive_energy_eV_per_atom": 5.42, "band_gap_eV": 0.0, "states_at_fermi_level_per_eV_per_atom": 0.25, "unenhanced_sommerfeld_coefficient_mJ_per_K2_per_mol_of_atoms": 0.58, "density_g_per_cm3": 12.12, "volume_Å3_per_atom": 14.15, "magnetic_order": "none", "formation_energy_with_spin_orbit_eV_per_atom": -0.089, "band_gap_with_spin_orbit_eV": 0.0, "states_at_fermi_level_with_spin_orbit_per_eV_per_atom": 0.24, "dimensions_of_bonding": 3, "is_polar": false, "nearest_neighbours_Å": {"Nb–Mn": 2.64, "Ta–Mn": 2.64}, "neighbours": {"Ta": "8 Mn at 2.64 Å, 5 Ta at 3.05 Å and 1 Nb at 3.05 Å", "Nb": "8 Mn at 2.64 Å, 4 Nb at 3.05 Å and 2 Ta at 3.05 Å", "Mn1": "8 Ta at 2.64 Å and 6 Mn (2 at 3.04 and 4 at 3.05 Å)", "Mn2": "4 Ta at 2.64 Å, 4 Nb at 2.64 Å and 6 Mn (1 at 3.04, 4 at 3.05 and 1 at 3.06 Å)"}, "lowest_mixture_of_other_formulas": [{"formula": "TaMn", "space_group": "Pm-3m", "share_of_atoms": 0.667, "formation_energy_eV_per_atom": -0.131, "structure_is_by_analogy": true}, {"formula": "NbMn2", "space_group": "Ama2", "share_of_atoms": 0.25, "formation_energy_eV_per_atom": -0.037}, {"formula": "Nb", "share_of_atoms": 0.083}], "energy_above_that_mixture_meV_per_atom": 17}, "structure": {"cell": {"a": 3.046, "c": 9.148}, "sites": [["Ta", "2g", 0, 0, 0.3335], ["Nb", "1a", 0, 0, 0], ["Mn", "1d", 0.5, 0.5, 0.5], ["Mn", "2h", 0.5, 0.5, 0.1671]], "relaxed_in": "r²SCAN", "before_relaxation": {"source": "a calculated one from the Alexandria database", "space_group": "P4/mmm", "cell": {"a": 3.065, "c": 9.19}, "sites": [["Ta", "2g", 0, 0, 0.3335], ["Nb", "1a", 0, 0, 0], ["Mn", "1d", 0.5, 0.5, 0.5], ["Mn", "2h", 0.5, 0.5, 0.1675]]}}, "notes_on_the_results": {"notes": ["The relaxed crystal is itself among the listed phases, one from Alexandria.", "No lower state came from starting with parallel or opposed spins.", "Its electrons could fill whole bands, but these overlap the next by at least 1.54 eV."]}, "run_times": {"relaxation_and_ground_state": ["The learned potential PET-OMat, first guess at the structure, which DFT may not use (6 atoms): 10 s on 4 vCPUs (AMD EPYC).", "r²SCAN single point, 20 runs: from 6 s (6 atoms, 400 k-points, light settings) to 34 s (12 atoms, 192 k-points, spin-polarised, light settings) on 4 vCPUs (AMD EPYC), summing to 6.0 min.", "r²SCAN relaxation (6 atoms, 432 k-points, 5 steps): 12 s on 4 vCPUs (AMD EPYC).", "r²SCAN relaxation, 2 runs (6 atoms, 384 k-points, spin-polarised, 9 steps): 13 to 14 s each on 16 vCPUs (AMD EPYC).", "r²SCAN single point, 3 runs (6 atoms, spin-polarised, light settings): from 24 s (324 k-points) to 35 s (400 k-points) on 4 vCPUs (AMD EPYC), summing to 83 s.", "r²SCAN single point with band energies (6 atoms, 486 k-points, bands at 234 k-points): 17 s on 4 vCPUs (AMD EPYC).", "r²SCAN single point with density of states (6 atoms, 200 k-points, 1,600-point k-mesh for the density of states): 13 s on 4 vCPUs (AMD EPYC).", "r²SCAN+SOC single point with density of states (6 atoms, 200 k-points, 1,600-point k-mesh for the density of states): 13 s on 16 vCPUs (AMD EPYC).", "Together these used 44 vCPU-minutes."]}}